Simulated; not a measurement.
{"property": "binding energies and charge levels of a defect pair", "host": "zinc-blende BAs", "formula": "BAs", "space_group": "F-43m", "defect": "C on a site of As next to an interstitial H", "symbol": "C_As–H_i", "method": "The defects' values and the gaps are calculated by DFT, and not measured. The main ones are the hybrid HSE06's, with r²SCAN's beside them where those were obtained. The program is the DFT code, a plane-wave PAW code, at 420 eV, with one mean-value k-point in each supercell. In every functional the cell is held at r²SCAN's lattice, and the host's sites and the distances between them are r²SCAN's. At each charge r²SCAN relaxed many starts in the small cell (sites, bonds made or broken, spins and random moves), and the best of those in the main cell. HSE06 then relaxed the best few at the charges that might be stable, with further starts where a carrier might settle on one atom. In the main cell the lowest states' energies add r²SCAN's change from that k-point to a 2×2×2 mesh. Charged cells have Kumagai and Oba's correction (Phys. Rev. B 89, 195205), by our own code, with the static permittivity. Band edges are the perfect crystal's in the same functional, a hybrid's from a coarse mesh plus r²SCAN's change to a fine one, and they aren't shifted to the measured gap. As a check of the size, r²SCAN's lowest structures were relaxed again in the large cell. There is no spin–orbit coupling, dispersion term or vibrational energy. Each run's spin is collinear and fixed. Open shells with no net spin were tried only on dangling bonds in a covalent crystal, or where some moments had turned over by themselves. Holes on separate anions were mostly tried only with parallel spins, so their net spin is undecided.", "known_error": "Against 60 measured levels of pairs, most of them in Si and none a deep one in an oxide, this method's HSE06 missed by 0.09 eV on average and by at most 0.42, so close levels or spins may be in the wrong order, and 14 of the 60 came out metastable or at or beyond a band's edge. Against 18 measured binding energies HSE06 missed by 0.21 eV on average and by at most 0.74, nearly always binding too strongly. Other functionals' values weren't checked against measurements. Levels in wide-gap oxides and nitrides are probably less sure, since they move with the share of exact exchange. The large cell moved about 95% of r²SCAN's levels and bindings by 0.09 eV or less, though it tends to move a layered host's further. Searching 61 defects again, with three times the random moves, found a lower state in HSE06 for 5 of them, by 0.2 to 0.5 eV, and at 7 of 183 stable charges.", "definitions": "The two parts are nearest neighbours of their kinds of site, and an interstitial lies beside its partner or on an atom beside it. A binding energy is the separate parts' energy less the pair's, so it's positive where they attract. At a fixed charge the parts share it in the cheapest way that their counted states allow, which may leave a hole (h⁺) or an electron (e⁻) to the crystal. At a given Fermi level each has its own stable charge, and electrons come and go at that level. A neutral defect is the lowest of its neutral state and its charged ones with their carriers given to the crystal, at the band's edge or self-trapped. Each charge has the lowest sites, shape and spin that were found for it, so a level may join states on unlike sites. Levels are thermodynamic. Stable charges, structures and unlabelled values are HSE06's. A level at or just beyond an edge is of a localised state, and may lie inside the real gap, above all where HSE06's is too narrow. Another functional's values are for the same charges, from its own valence band, and may lie outside its own gap. They're left out where no such state was obtained in it, or its lowest isn't counted. A state isn't counted if a carrier has over 30% of its weight spread on the far half of the atoms, so shallow, hydrogen-like levels are missing, and such a donor or acceptor shows as charged across the gap. Nor is one in which the host breaks down at an extreme charge, by joining its anions with more holes than the parts bring or by further atoms leaving their sites, though most that have a milder charge's shape do count, as do most pairs with v_O at +2. Such states weren't searched in full. A state's energy is its cell's less the perfect cell's, with its electrons exchanged at the valence band's top and no reservoir for its atoms. Its nearest atoms are in Å from its middle. An atom's moment is the spin in its share of the cell, which can be a neighbour's dangling bond's. A small v is a vacancy.", "notes_with_values_in_HSE06_unless_they_name_another_method": [], "band_gap_eV": {"HSE06": 1.83, "r2SCAN": 1.38}, "binding_energies": {"at_fixed_charge": [{"reaction": "C_As(-1) + H_i(+1) → C_As–H_i(0)", "binding_eV": {"HSE06": 1.93, "r2SCAN": 1.91, "r2SCAN_in_the_large_cell": 1.89}}, {"reaction": "C_As(-1) + H_i(0) → C_As–H_i(-1)", "binding_eV": {"HSE06": 1.37, "r2SCAN": 1.4, "r2SCAN_in_the_large_cell": 1.38}}], "by_fermi_level_in_HSE06": [{"fermi_level": "the valence band's top", "reaction": "C_As(-1) + H_i(+1) → C_As–H_i(0)", "binding_eV": {"HSE06": 1.93}}, {"fermi_level": "mid-gap", "reaction": "C_As(-1) + H_i(0) → C_As–H_i(0) + e⁻", "binding_eV": {"HSE06": 1.65}}, {"fermi_level": "the conduction band's bottom", "reaction": "C_As(-1) + H_i(-1) → C_As–H_i(-1) + e⁻", "binding_eV": {"HSE06": 0.52}}], "between_neutral_defects_in_HSE06": {"binding_eV": {"HSE06": 2.56}, "with_their_carriers_in_the_crystal": ["C_As(-1)"]}}, "stable_charges_in_HSE06": [0, -1], "charge_transition_levels": [{"transition": "(0/-1)", "above_valence_band_eV": {"HSE06": 1.19, "r2SCAN": 0.85, "r2SCAN_in_the_large_cell": 0.84}, "below_conduction_band_in_HSE06_eV": 0.64}], "parts_alone": {"C_As": {"stable_charges_in_HSE06": [-1], "charge_transition_levels": []}, "H_i": {"stable_charges_in_HSE06": [1, 0, -1], "charge_transition_levels": [{"transition": "(+1/0)", "above_valence_band_eV": {"HSE06": 0.63, "r2SCAN": 0.33, "r2SCAN_in_the_large_cell": 0.32}, "below_conduction_band_in_HSE06_eV": 1.19}, {"transition": "(0/-1)", "above_valence_band_eV": {"HSE06": 0.97, "r2SCAN": 0.76, "r2SCAN_in_the_large_cell": 0.77}, "below_conduction_band_in_HSE06_eV": 0.85}]}}, "states": [{"method": "HSE06, with r²SCAN's change to the finer mesh in its energy", "charge": 0, "stable_for_fermi_levels_eV": [0.0, 1.19], "net_spin_μB": 0, "structure": "One H lies between the sites, with 1 C at 1.22 Å and 1 B at 1.42 Å. One C lies 0.35 Å from a 4-fold site of As, with 1 H at 1.22 Å and 3 B at 1.69 to 1.70 Å. Those two atoms are 1.22 Å apart.", "energy_eV": {"HSE06": 4592.852}, "of_which_Kumagai_Oba_correction_eV": 0, "nearest_atoms": ["H 0.35 0.35 -0.35", "C -0.35 -0.35 0.35", "B 1.17 1.17 -1.17", "B -1.23 0.81 1.23", "B -1.23 -1.23 -0.81", "B 0.81 -1.23 1.23", "As -0.15 2.27 -2.27", "As 2.27 2.27 0.15", "As 2.27 -0.16 -2.27"]}, {"method": "HSE06, with r²SCAN's change to the finer mesh in its energy", "charge": -1, "stable_for_fermi_levels_eV": [1.19, 1.83], "net_spin_μB": 1, "structure": "One C lies 0.58 Å from a 4-fold site of As, with 3 B at 1.64 Å and 1 H at 1.67 Å. One H lies between the sites, with 1 B at 1.21 Å. Those two atoms are 1.67 Å apart. Its largest moments, in μB, are 0.50 on C and 0.10 on B.", "energy_eV": {"HSE06": 4594.039}, "of_which_Kumagai_Oba_correction_eV": 0.213, "nearest_atoms": ["C -0.49 0.48 -0.48", "H 0.49 -0.48 0.48", "B 1.18 -1.18 1.18", "B -1.24 1.24 0.76", "B -1.24 -0.76 -1.24", "B 0.76 1.24 -1.24", "As 2.29 -2.29 -0.11", "As 2.29 0.11 2.29", "As -0.11 -2.29 2.29"], "next_state_found": {"method": "HSE06, with r²SCAN's change to the finer mesh in its energy", "higher_by_eV": {"HSE06": 0.07}, "net_spin_μB": 1, "structure": "One C lies 0.41 Å from a 4-fold site of As, with 1 H at 1.17 Å and 3 B at 1.67 Å. One H lies between the sites, with 1 C at 1.17 Å and 1 B at 1.62 Å. Those two atoms are 1.17 Å apart. Its largest moments, in μB, are 0.43 on B, 0.15 on C and 0.12 on H."}}, {"method": "HSE06, with r²SCAN's change to the finer mesh in its energy", "charge": -2, "stable_for_fermi_levels_eV": null, "net_spin_μB": 0, "structure": "One C lies 0.66 Å from a 4-fold site of As, with 3 B at 1.59 to 1.60 Å and 1 H at 1.80 Å. One H lies between the sites, with 1 B at 1.19 Å. Those two atoms are 1.80 Å apart.", "energy_eV": {"HSE06": 4596.12}, "of_which_Kumagai_Oba_correction_eV": 0.701}], "search": {"charges_tried": [-4, -3, -2, -1, 0, 1, 2], "r2SCAN_relaxations_in_the_small_cell": 407, "r2SCAN_relaxations_in_the_main_cell": 24, "HSE06_relaxations": 9}, "host_crystal": {"lattice": "relaxed in r²SCAN", "primitive_cell_Å": ["2.3919 -2.3919 0.0000", "-2.3919 0.0000 -2.3919", "2.3919 2.3919 0.0000"], "atoms_Å": ["B 0.0000 0.0000 0.0000", "As 1.1960 -1.1960 -1.1960"], "static_permittivity_in_r2SCAN_xx_yy_zz": [9.4, 9.4, 9.4], "supercells": {"small": {"atoms": 64, "nearest_image_Å": 9.6}, "main": {"atoms": 216, "nearest_image_Å": 14.4, "matrix": [[-3, 0, 3], [-3, 0, -3], [-3, -6, -3]], "k_point": [0.23, -0.23, -0.25]}, "large": {"atoms": 512, "nearest_image_Å": 19.1}}}, "run_times": ["search of many r²SCAN relaxations, four at a time, in the small cell, 11 runs (64 to 65 atoms): 643 to 1,318 s each on 16 vCPUs (AMD EPYC).", "r²SCAN relaxation, in the main cell, 25 runs: 4 to 9 s each on one H100.", "HSE06 band edges, in the primitive cell (2 atoms): 8 s on 32 vCPUs (AMD EPYC).", "r²SCAN band edges, in the primitive cell, 2 runs (2 atoms): 6 to 22 s each on 32 vCPUs (AMD EPYC).", "HSE06 relaxation, in the main cell, 10 runs: 8 to 22 s each on one H100.", "r²SCAN single point, in the main cell on 2×2×2 k-points, 13 runs: 6 to 10 s each on one H100.", "r²SCAN single point, in the main cell, 4 runs: 4 to 5 s each on one H100.", "r²SCAN relaxation, in the large cell, 3 runs: 9 to 20 s each on one H100."]}